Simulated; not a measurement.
{"material": "amorphous B₀.₈La₀.₂O₁.₅ on 4H-SiC", "family": "amorphous insulators on GaN and silicon carbide", "design": {"channel": "4H-SiC", "host": "B", "guest": "La", "share": 0.2, "nitrogen": 0}, "what": "one periodic stack of amorphous B₀.₈La₀.₂O₁.₅ and 4H-SiC(0001), with two interfaces", "formula": "La9B37C120H24O81Si120", "method": "Quenched from the melt with the learned potential PET-MAD, and partly relaxed in r²SCAN with the channel's inner planes held. The barriers use this stack's line-up, HSE06 edges for the channel, and dielectric-dependent PBE0 edges for the vibrating glass. The channel is two mirrored halves, whose backs are capped with hydrogen and face each other across a gap.", "check_against_measurements": {"summary": "Barriers for holes were compared with 18 photoemission values from three groups, mostly of simple oxides on GaN. A change of insulator within one group's values was 0.63 eV off, against 1.03 eV for predicting no change, but among the metal oxides alone it was hardly better than predicting no change. Barriers for electrons failed the same check (1.6 eV off, no better than no change), and oxynitrides, the interface's own dipole and the other properties are unchecked.", "properties": {"barrier for holes": {"bar": "missed, with an error in a change of 0.63 eV, where 0.5 was allowed and predicting no change gives 1.03", "least_change_taken_as_resolved": "0.65 eV"}}, "failed": {"barrier for electrons": "an error in a change of 1.63 eV, against a bar of 0.50 and 1.60 for predicting no change"}}, "known_limit": "Against 12 measured cases on GaN and SiC, ten of this method's conduction edges were within about 0.8 eV, as often high as low. MgO's was about 3 eV too low, and that of an oxide of Al and Ti 1.5 eV too high. So a change in the barrier for electrons between insulators was no better than predicting none.", "caveats": ["By our own rule, a cell is partly crystallised if its cations' strongest Bragg peak is over half a perfect crystal's. Glassy ones have 0.15 to 0.4 of it, and some lie between.", "The hybrid's gaps of these glasses can miss those of real films by about 2 eV either way. Silica's is 9.9 eV against a measured 8.9 (Afanas'ev and Stesmans, 2000), and MgO's barriers on GaN are 2.3 eV for holes and 0.1 for electrons, against a measured 1.2 and 2.8 (Supardan and colleagues, 2019)."], "quench_ps": 13.8, "partly_crystallised": false, "strongest_bragg_peak_of_the_cations": 0.157, "barriers_ev": {"electrons": 1.364, "holes": 3.582}, "r2scan_gap_at_one_k_point_ev": 1.863, "largest_force_left_ev_angstrom": 0.107, "structure_from_learned_potential": {"lattice_angstrom": [[9.228, 5.328, 0.0], [-9.228, 5.328, 0.0], [0.0, 0.0, 46.049]], "sites_fractional": [["Si", 0.0021, 0.5015, 0.5945], ["Si", 0.1593, 0.8326, 0.5947], ["Si", 0.9993, 0.0035, 0.5936], ["Si", 0.1598, 0.3263, 0.5945], ["Si", 0.3222, 0.6622, 0.5962], ["Si", 0.3308, 0.1698, 0.5948], ["Si", 0.5025, 0.5058, 0.5949], ["Si", 0.663, 0.8283, 0.5953], ["Si", 0.4998, 0.0057, 0.5956], ["Si", 0.6633, 0.3309, 0.5941], ["Si", 0.8378, 0.6705, 0.594], ["Si", 0.8288, 0.1687, 0.5948], ["C", 0.1639, 0.6693, 0.5804], ["C", 0.3304, 0.0007, 0.5826], ["C", 0.1659, 0.1665, 0.5801], ["C", 0.3293, 0.4977, 0.5826], ["C", 0.495, 0.8326, 0.5838], ["C", 0.4984, 0.3357, 0.5816], ["C", 0.669, 0.6676, 0.5805], ["C", 0.8288, 0.9999, 0.5821], ["C", 0.6642, 0.1665, 0.5802], ["C", 0.8321, 0.4988, 0.5822], ["C", 0.9988, 0.8377, 0.5801], ["C", 0.9974, 0.3325, 0.581], ["Si", 0.1664, 0.6673, 0.5401], ["Si", 0.3327, 1.0, 0.5408], ["Si", 0.1669, 0.1667, 0.5398], ["Si", 0.3323, 0.4994, 0.5409], ["Si", 0.4987, 0.8332, 0.5413], ["Si", 0.4995, 0.3339, 0.5405], ["Si", 0.6674, 0.6669, 0.5401], ["Si", 0.8322, 0.9997, 0.5406], ["Si", 0.6664, 0.1664, 0.5399], ["Si", 0.833, 0.4996, 0.5406], ["Si", 0.9998, 0.8343, 0.5398], ["Si", 0.9995, 0.3331, 0.5402], ["C", 0.1667, 0.5, 0.5269], ["C", 0.3333, 0.8333, 0.5269], ["C", 0.1667, 1.0, 0.5269], ["C", 0.3333, 0.3333, 0.5269], ["C", 0.5, 0.6667, 0.5269], ["C", 0.5, 0.1667, 0.5269], ["C", 0.6667, 0.5, 0.5269], ["C", 0.8333, 0.8333, 0.5269], ["C", 0.6667, 1.0, 0.5269], ["C", 0.8333, 0.3333, 0.5269], ["C", 0.0, 0.6667, 0.5269], ["C", 0.0, 0.1667, 0.5269], ["Si", 0.1667, 0.5, 0.4858], ["Si", 0.3333, 0.8333, 0.4858], ["Si", 0.1667, 1.0, 0.4858], ["Si", 0.3333, 0.3333, 0.4858], ["Si", 0.5, 0.6667, 0.4858], ["Si", 0.5, 0.1667, 0.4858], ["Si", 0.6667, 0.5, 0.4858], ["Si", 0.8333, 0.8333, 0.4858], ["Si", 0.6667, 1.0, 0.4858], ["Si", 0.8333, 0.3333, 0.4858], ["Si", 0.0, 0.6667, 0.4858], ["Si", 0.0, 0.1667, 0.4858], ["C", 0.1667, 0.6667, 0.4721], ["C", 0.3333, 0.0, 0.4721], ["C", 0.1667, 0.1667, 0.4721], ["C", 0.3333, 0.5, 0.4721], ["C", 0.5, 0.8333, 0.4721], ["C", 0.5, 0.3333, 0.4721], ["C", 0.6667, 0.6667, 0.4721], ["C", 0.8333, 0.0, 0.4721], ["C", 0.6667, 0.1667, 0.4721], ["C", 0.8333, 0.5, 0.4721], ["C", 0.0, 0.8333, 0.4721], ["C", 0.0, 0.3333, 0.4721], ["Si", 0.1667, 0.6667, 0.4311], ["Si", 0.3333, 0.0, 0.4311], ["Si", 0.1667, 0.1667, 0.4311], ["Si", 0.3333, 0.5, 0.4311], ["Si", 0.5, 0.8333, 0.4311], ["Si", 0.5, 0.3333, 0.4311], ["Si", 0.6667, 0.6667, 0.4311], ["Si", 0.8333, 0.0, 0.4311], ["Si", 0.6667, 0.1667, 0.4311], ["Si", 0.8333, 0.5, 0.4311], ["Si", 0.0, 0.8333, 0.4311], ["Si", 0.0, 0.3333, 0.4311], ["C", 1.0, 0.5, 0.4175], ["C", 0.1667, 0.8333, 0.4175], ["C", 0.0, 0.0, 0.4175], ["C", 0.1667, 0.3333, 0.4175], ["C", 0.3333, 0.6667, 0.4175], ["C", 0.3333, 0.1667, 0.4175], ["C", 0.5, 0.5, 0.4175], ["C", 0.6667, 0.8333, 0.4175], ["C", 0.5, 1.0, 0.4175], ["C", 0.6667, 0.3333, 0.4175], ["C", 0.8333, 0.6667, 0.4175], ["C", 0.8333, 0.1667, 0.4175], ["Si", 1.0, 0.5, 0.3764], ["Si", 0.1667, 0.8333, 0.3764], ["Si", 0.0, 0.0, 0.3764], ["Si", 0.1667, 0.3333, 0.3764], ["Si", 0.3333, 0.6667, 0.3764], ["Si", 0.3333, 0.1667, 0.3764], ["Si", 0.5, 0.5, 0.3764], ["Si", 0.6667, 0.8333, 0.3764], ["Si", 0.5, 1.0, 0.3764], ["Si", 0.6667, 0.3333, 0.3764], ["Si", 0.8333, 0.6667, 0.3764], ["Si", 0.8333, 0.1667, 0.3764], ["C", 0.1667, 0.6667, 0.3627], ["C", 0.3333, 0.0, 0.3627], ["C", 0.1667, 0.1667, 0.3627], ["C", 0.3333, 0.5, 0.3627], ["C", 0.5, 0.8333, 0.3627], ["C", 0.5, 0.3333, 0.3627], ["C", 0.6667, 0.6667, 0.3627], ["C", 0.8333, 0.0, 0.3627], ["C", 0.6667, 0.1667, 0.3627], ["C", 0.8333, 0.5, 0.3627], ["C", 0.0, 0.8333, 0.3627], ["C", 0.0, 0.3333, 0.3627], ["H", 0.1667, 0.6667, 0.3395], ["H", 0.3333, 0.0, 0.3395], ["H", 0.1667, 0.1667, 0.3395], ["H", 0.3333, 0.5, 0.3395], ["H", 0.5, 0.8333, 0.3395], ["H", 0.5, 0.3333, 0.3395], ["H", 0.6667, 0.6667, 0.3395], ["H", 0.8333, 0.0, 0.3395], ["H", 0.6667, 0.1667, 0.3395], ["H", 0.8333, 0.5, 0.3395], ["H", 0.0, 0.8333, 0.3395], ["H", 0.0, 0.3333, 0.3395], ["Si", 0.0009, 0.4973, 0.9998], ["Si", 0.1675, 0.8335, 0.9989], ["Si", 0.9988, 0.9993, 0.9985], ["Si", 0.1625, 0.3338, 0.0014], ["Si", 0.3319, 0.6649, 0.9995], ["Si", 0.3386, 0.1699, 0.9994], ["Si", 0.5045, 0.5017, 0.9996], ["Si", 0.6637, 0.8351, 0.999], ["Si", 0.4977, 0.9975, 0.9997], ["Si", 0.6688, 0.3341, 0.9991], ["Si", 0.8272, 0.664, 0.9989], ["Si", 0.8379, 0.1729, 0.9996], ["C", 0.1663, 0.667, 0.013], ["C", 0.3321, 0.0001, 0.0133], ["C", 0.1677, 0.167, 0.0128], ["C", 0.3349, 0.4991, 0.0128], ["C", 0.4977, 0.8318, 0.0135], ["C", 0.503, 0.3355, 0.0136], ["C", 0.6662, 0.6698, 0.0137], ["C", 0.8327, 0.0014, 0.0123], ["C", 0.6668, 0.1659, 0.0129], ["C", 0.8347, 0.5014, 0.0128], ["C", 0.9981, 0.831, 0.0118], ["C", 0.9999, 0.3345, 0.0158], ["Si", 0.1665, 0.6669, 0.0543], ["Si", 0.333, 1.0, 0.0544], ["Si", 0.1668, 0.1665, 0.0542], ["Si", 0.3339, 0.5, 0.0544], ["Si", 0.4997, 0.833, 0.0545], ["Si", 0.5006, 0.3337, 0.0545], ["Si", 0.6666, 0.6674, 0.0545], ["Si", 0.8331, 0.0003, 0.054], ["Si", 0.6668, 0.1666, 0.0542], ["Si", 0.8336, 0.5002, 0.0541], ["Si", 0.9995, 0.8327, 0.0538], ["Si", 0.9996, 0.3333, 0.0555], ["C", 0.1667, 0.5, 0.0682], ["C", 0.3333, 0.8333, 0.0682], ["C", 0.1667, 1.0, 0.0682], ["C", 0.3333, 0.3333, 0.0682], ["C", 0.5, 0.6667, 0.0682], ["C", 0.5, 0.1667, 0.0682], ["C", 0.6667, 0.5, 0.0682], ["C", 0.8333, 0.8333, 0.0682], ["C", 0.6667, 1.0, 0.0682], ["C", 0.8333, 0.3333, 0.0682], ["C", 0.0, 0.6667, 0.0682], ["C", 0.0, 0.1667, 0.0682], ["Si", 0.1667, 0.5, 0.1094], ["Si", 0.3333, 0.8333, 0.1094], ["Si", 0.1667, 1.0, 0.1094], ["Si", 0.3333, 0.3333, 0.1094], ["Si", 0.5, 0.6667, 0.1094], ["Si", 0.5, 0.1667, 0.1094], ["Si", 0.6667, 0.5, 0.1094], ["Si", 0.8333, 0.8333, 0.1094], ["Si", 0.6667, 1.0, 0.1094], ["Si", 0.8333, 0.3333, 0.1094], ["Si", 0.0, 0.6667, 0.1094], ["Si", 0.0, 0.1667, 0.1094], ["C", 0.1667, 0.6667, 0.1231], ["C", 0.3333, 0.0, 0.1231], ["C", 0.1667, 0.1667, 0.1231], ["C", 0.3333, 0.5, 0.1231], ["C", 0.5, 0.8333, 0.1231], ["C", 0.5, 0.3333, 0.1231], ["C", 0.6667, 0.6667, 0.1231], ["C", 0.8333, 0.0, 0.1231], ["C", 0.6667, 0.1667, 0.1231], ["C", 0.8333, 0.5, 0.1231], ["C", 0.0, 0.8333, 0.1231], ["C", 0.0, 0.3333, 0.1231], ["Si", 0.1667, 0.6667, 0.164], ["Si", 0.3333, 0.0, 0.164], ["Si", 0.1667, 0.1667, 0.164], ["Si", 0.3333, 0.5, 0.164], ["Si", 0.5, 0.8333, 0.164], ["Si", 0.5, 0.3333, 0.164], ["Si", 0.6667, 0.6667, 0.164], ["Si", 0.8333, 0.0, 0.164], ["Si", 0.6667, 0.1667, 0.164], ["Si", 0.8333, 0.5, 0.164], ["Si", 0.0, 0.8333, 0.164], ["Si", 0.0, 0.3333, 0.164], ["C", 1.0, 0.5, 0.1776], ["C", 0.1667, 0.8333, 0.1776], ["C", 0.0, 0.0, 0.1776], ["C", 0.1667, 0.3333, 0.1776], ["C", 0.3333, 0.6667, 0.1776], ["C", 0.3333, 0.1667, 0.1776], ["C", 0.5, 0.5, 0.1776], ["C", 0.6667, 0.8333, 0.1776], ["C", 0.5, 1.0, 0.1776], ["C", 0.6667, 0.3333, 0.1776], ["C", 0.8333, 0.6667, 0.1776], ["C", 0.8333, 0.1667, 0.1776], ["Si", 1.0, 0.5, 0.2187], ["Si", 0.1667, 0.8333, 0.2187], ["Si", 0.0, 0.0, 0.2187], ["Si", 0.1667, 0.3333, 0.2187], ["Si", 0.3333, 0.6667, 0.2187], ["Si", 0.3333, 0.1667, 0.2187], ["Si", 0.5, 0.5, 0.2187], ["Si", 0.6667, 0.8333, 0.2187], ["Si", 0.5, 1.0, 0.2187], ["Si", 0.6667, 0.3333, 0.2187], ["Si", 0.8333, 0.6667, 0.2187], ["Si", 0.8333, 0.1667, 0.2187], ["C", 0.1667, 0.6667, 0.2324], ["C", 0.3333, 0.0, 0.2324], ["C", 0.1667, 0.1667, 0.2324], ["C", 0.3333, 0.5, 0.2324], ["C", 0.5, 0.8333, 0.2324], ["C", 0.5, 0.3333, 0.2324], ["C", 0.6667, 0.6667, 0.2324], ["C", 0.8333, 0.0, 0.2324], ["C", 0.6667, 0.1667, 0.2324], ["C", 0.8333, 0.5, 0.2324], ["C", 0.0, 0.8333, 0.2324], ["C", 0.0, 0.3333, 0.2324], ["H", 0.1667, 0.6667, 0.2556], ["H", 0.3333, 0.0, 0.2556], ["H", 0.1667, 0.1667, 0.2556], ["H", 0.3333, 0.5, 0.2556], ["H", 0.5, 0.8333, 0.2556], ["H", 0.5, 0.3333, 0.2556], ["H", 0.6667, 0.6667, 0.2556], ["H", 0.8333, 0.0, 0.2556], ["H", 0.6667, 0.1667, 0.2556], ["H", 0.8333, 0.5, 0.2556], ["H", 0.0, 0.8333, 0.2556], ["H", 0.0, 0.3333, 0.2556], ["B", 0.9593, 0.9039, 0.8331], ["O", 0.6533, 0.2751, 0.7935], ["O", 0.0241, 0.5085, 0.6293], ["B", 0.2361, 0.8499, 0.9371], ["O", 0.1438, 0.5209, 0.6732], ["O", 0.7778, 0.2151, 0.6804], ["O", 0.7014, 0.4919, 0.8739], ["O", 0.6533, 0.7989, 0.6302], ["O", 0.2747, 0.9794, 0.9207], ["B", 0.3937, 0.5777, 0.7141], ["O", 0.6792, 0.9942, 0.9244], ["O", 0.702, 0.6839, 0.7834], ["B", 0.7561, 0.528, 0.8469], ["B", 0.0922, 0.3739, 0.7897], ["B", 0.7338, 0.3724, 0.7718], ["B", 0.2473, 0.0125, 0.8932], ["O", 0.4933, 0.5181, 0.8822], ["O", 0.8683, 0.6887, 0.629], ["O", 0.4239, 0.9569, 0.8534], ["B", 0.7169, 0.5772, 0.7957], ["B", 0.2697, 0.6841, 0.7401], ["La", 0.9934, 0.4391, 0.7125], ["B", 0.3616, 0.2035, 0.6592], ["O", 0.8951, 0.5553, 0.8404], ["O", 0.2667, 0.7583, 0.9229], ["O", 0.6695, 0.3352, 0.964], ["La", 0.7752, 0.8741, 0.696], ["O", 0.4828, 0.7532, 0.9237], ["O", 0.2868, 0.6381, 0.6309], ["O", 0.7935, 0.6462, 0.9634], ["O", 0.3874, 0.4596, 0.7004], ["O", 0.7525, 0.3302, 0.7457], ["O", 0.1264, 0.2877, 0.6296], ["B", 0.6028, 0.8647, 0.9384], ["O", 0.0119, 0.3326, 0.9231], ["O", 0.0066, 0.027, 0.6293], ["O", 0.524, 0.5337, 0.6298], ["La", 0.5562, 0.1626, 0.9321], ["O", 0.1268, 0.5992, 0.8559], ["B", 0.661, 0.5678, 0.9499], ["O", 0.6654, 0.5509, 0.9202], ["O", 0.5284, 0.5095, 0.9637], ["O", 0.1296, 0.8234, 0.6299], ["O", 0.1721, 0.8348, 0.963], ["O", 0.8682, 0.2088, 0.9644], ["O", 0.6416, 0.3046, 0.6294], ["O", 0.3954, 0.8112, 0.7431], ["B", 0.6473, 0.1558, 0.8059], ["O", 0.6756, 0.5366, 0.8241], ["B", 0.0028, 0.9073, 0.8803], ["B", 0.5645, 0.0154, 0.8664], ["B", 0.9311, 0.7152, 0.6983], ["O", 0.1315, 0.9066, 0.8777], ["O", 0.0801, 0.3236, 0.7598], ["O", 0.7695, 0.1661, 0.8188], ["O", 0.2605, 0.5392, 0.916], ["O", 0.2706, 0.5662, 0.7264], ["B", 0.2756, 0.3218, 0.6983], ["O", 0.323, 0.6528, 0.9647], ["O", 0.135, 0.6569, 0.7473], ["O", 0.6296, 0.1443, 0.8799], ["La", 0.3798, 0.7007, 0.8735], ["B", 0.1525, 0.5561, 0.6458], ["O", 0.211, 0.5196, 0.7932], ["O", 0.5092, 0.0429, 0.631], ["B", 0.1439, 0.4104, 0.9089], ["O", 0.9837, 0.0505, 0.7838], ["O", 0.3179, 0.1536, 0.8858], ["B", 0.6153, 0.5238, 0.8927], ["La", 0.1689, 0.165, 0.936], ["B", 0.6122, 0.664, 0.6448], ["B", 0.551, 0.1766, 0.6428], ["O", 0.3506, 0.1781, 0.9639], ["O", 0.6509, 0.8321, 0.9635], ["O", 0.9604, 0.3828, 0.7981], ["O", 0.6195, 0.959, 0.7183], ["O", 0.9131, 0.582, 0.6993], ["O", 0.1343, 0.3319, 0.9658], ["La", 0.0805, 0.6677, 0.795], ["B", 0.5356, 0.8287, 0.7352], ["O", 0.0032, 0.0021, 0.9635], ["O", 0.279, 0.2299, 0.6776], ["O", 0.9827, 0.8519, 0.8071], ["O", 0.6186, 0.9234, 0.8648], ["O", 0.328, 0.1818, 0.6302], ["La", 0.567, 0.1356, 0.7178], ["B", 0.5947, 0.7128, 0.7755], ["O", 0.134, 0.958, 0.7661], ["O", 0.452, 0.6132, 0.7813], ["O", 0.1565, 0.3355, 0.8854], ["O", 0.9944, 0.8007, 0.6725], ["B", 0.8865, 0.3035, 0.8225], ["O", 0.6286, 0.8298, 0.7591], ["B", 0.0267, 0.1288, 0.8091], ["O", 0.488, 0.988, 0.9646], ["B", 0.0352, 0.1553, 0.6423], ["O", 0.9054, 0.8256, 0.8573], ["O", 0.6595, 0.6689, 0.671], ["O", 0.2312, 0.2127, 0.7589], ["B", 0.4098, 0.9386, 0.8232], ["O", 0.3788, 0.5581, 0.8312], ["O", 0.9242, 0.3549, 0.8502], ["B", 0.1557, 0.2692, 0.7457], ["B", 0.9993, 0.3404, 0.9557], ["La", 0.3235, 0.3367, 0.8553], ["O", 0.1024, 0.2743, 0.8111], ["O", 0.2913, 0.8312, 0.8117], ["B", 0.2436, 0.0902, 0.7524], ["O", 0.3463, 0.0936, 0.7363], ["O", 0.0074, 0.472, 0.9648], ["O", 0.7841, 0.5198, 0.7787], ["O", 0.953, 0.1466, 0.6664], ["B", 0.9896, 0.5091, 0.8521], ["B", 0.8452, 0.1847, 0.6598], ["B", 0.3312, 0.6738, 0.9354], ["O", 0.8929, 0.7835, 0.7183], ["B", 0.3512, 0.5666, 0.8028], ["O", 0.518, 0.7055, 0.7158], ["B", 0.997, 0.7676, 0.6445], ["B", 0.0317, 0.9521, 0.7839], ["O", 0.4771, 0.1843, 0.6679], ["La", 0.8392, 0.1105, 0.8896], ["O", 0.8175, 0.1753, 0.6299], ["O", 0.1523, 0.2708, 0.7155], ["O", 0.9804, 0.992, 0.898], ["O", 0.5212, 0.0301, 0.8052], ["O", 0.0076, 0.0528, 0.8347]]}, "structure_after_r2scan": {"lattice_angstrom": [[9.228, 5.328, 0.0], [-9.228, 5.328, 0.0], [0.0, 0.0, 46.049]], "sites_fractional": [["Si", 0.005, 0.5014, 0.595], ["Si", 0.1614, 0.8324, 0.595], ["Si", 0.0013, 0.0036, 0.5937], ["Si", 0.163, 0.327, 0.5943], ["Si", 0.326, 0.6637, 0.5959], ["Si", 0.3333, 0.1697, 0.5952], ["Si", 0.5042, 0.5061, 0.5952], ["Si", 0.6652, 0.829, 0.5954], ["Si", 0.502, 0.0048, 0.5956], ["Si", 0.6654, 0.3308, 0.5946], ["Si", 0.839, 0.6704, 0.5944], ["Si", 0.8312, 0.1685, 0.5949], ["C", 0.1658, 0.6694, 0.5807], ["C", 0.3323, 0.0005, 0.5829], ["C", 0.1684, 0.1664, 0.5802], ["C", 0.3317, 0.4985, 0.5826], ["C", 0.4977, 0.8331, 0.5837], ["C", 0.5005, 0.3361, 0.5821], ["C", 0.6706, 0.6678, 0.5807], ["C", 0.8309, 0.9999, 0.5823], ["C", 0.6665, 0.1667, 0.5805], ["C", 0.8343, 0.499, 0.5829], ["C", 0.0004, 0.8374, 0.5804], ["C", 0.9994, 0.3327, 0.5812], ["Si", 0.1666, 0.6673, 0.5403], ["Si", 0.3328, 0.9997, 0.5409], ["Si", 0.1673, 0.1666, 0.5398], ["Si", 0.3327, 0.4993, 0.5409], ["Si", 0.4992, 0.8333, 0.5412], ["Si", 0.4999, 0.334, 0.5407], ["Si", 0.6677, 0.6669, 0.5402], ["Si", 0.8324, 0.9996, 0.5407], ["Si", 0.6667, 0.1665, 0.5401], ["Si", 0.8334, 0.4995, 0.5408], ["Si", 0.0, 0.8343, 0.5399], ["Si", 0.9997, 0.3332, 0.5403], ["C", 0.1667, 0.5, 0.5269], ["C", 0.3333, 0.8333, 0.5269], ["C", 0.1667, 1.0, 0.5269], ["C", 0.3333, 0.3333, 0.5269], ["C", 0.5, 0.6667, 0.5269], ["C", 0.5, 0.1667, 0.5269], ["C", 0.6667, 0.5, 0.5269], ["C", 0.8333, 0.8333, 0.5269], ["C", 0.6667, 1.0, 0.5269], ["C", 0.8333, 0.3333, 0.5269], ["C", 0.0, 0.6667, 0.5269], ["C", 0.0, 0.1667, 0.5269], ["Si", 0.1667, 0.5, 0.4858], ["Si", 0.3333, 0.8333, 0.4858], ["Si", 0.1667, 1.0, 0.4858], ["Si", 0.3333, 0.3333, 0.4858], ["Si", 0.5, 0.6667, 0.4858], ["Si", 0.5, 0.1667, 0.4858], ["Si", 0.6667, 0.5, 0.4858], ["Si", 0.8333, 0.8333, 0.4858], ["Si", 0.6667, 1.0, 0.4858], ["Si", 0.8333, 0.3333, 0.4858], ["Si", 0.0, 0.6667, 0.4858], ["Si", 0.0, 0.1667, 0.4858], ["C", 0.1667, 0.6667, 0.4721], ["C", 0.3333, 0.0, 0.4721], ["C", 0.1667, 0.1667, 0.4721], ["C", 0.3333, 0.5, 0.4721], ["C", 0.5, 0.8333, 0.4721], ["C", 0.5, 0.3333, 0.4721], ["C", 0.6667, 0.6667, 0.4721], ["C", 0.8333, 0.0, 0.4721], ["C", 0.6667, 0.1667, 0.4721], ["C", 0.8333, 0.5, 0.4721], ["C", 0.0, 0.8333, 0.4721], ["C", 0.0, 0.3333, 0.4721], ["Si", 0.1667, 0.6667, 0.4311], ["Si", 0.3333, 0.0, 0.4311], ["Si", 0.1667, 0.1667, 0.4311], ["Si", 0.3333, 0.5, 0.4311], ["Si", 0.5, 0.8333, 0.4311], ["Si", 0.5, 0.3333, 0.4311], ["Si", 0.6667, 0.6667, 0.4311], ["Si", 0.8333, 0.0, 0.4311], ["Si", 0.6667, 0.1667, 0.4311], ["Si", 0.8333, 0.5, 0.4311], ["Si", 0.0, 0.8333, 0.4311], ["Si", 0.0, 0.3333, 0.4311], ["C", 1.0, 0.5, 0.4175], ["C", 0.1667, 0.8333, 0.4175], ["C", 0.0, 0.0, 0.4175], ["C", 0.1667, 0.3333, 0.4175], ["C", 0.3333, 0.6667, 0.4175], ["C", 0.3333, 0.1667, 0.4175], ["C", 0.5, 0.5, 0.4175], ["C", 0.6667, 0.8333, 0.4175], ["C", 0.5, 1.0, 0.4175], ["C", 0.6667, 0.3333, 0.4175], ["C", 0.8333, 0.6667, 0.4175], ["C", 0.8333, 0.1667, 0.4175], ["Si", 1.0, 0.5, 0.3764], ["Si", 0.1667, 0.8333, 0.3764], ["Si", 0.0, 0.0, 0.3764], ["Si", 0.1667, 0.3333, 0.3764], ["Si", 0.3333, 0.6667, 0.3764], ["Si", 0.3333, 0.1667, 0.3764], ["Si", 0.5, 0.5, 0.3764], ["Si", 0.6667, 0.8333, 0.3764], ["Si", 0.5, 1.0, 0.3764], ["Si", 0.6667, 0.3333, 0.3764], ["Si", 0.8333, 0.6667, 0.3764], ["Si", 0.8333, 0.1667, 0.3764], ["C", 0.1667, 0.6667, 0.3627], ["C", 0.3333, 0.0, 0.3627], ["C", 0.1667, 0.1667, 0.3627], ["C", 0.3333, 0.5, 0.3627], ["C", 0.5, 0.8333, 0.3627], ["C", 0.5, 0.3333, 0.3627], ["C", 0.6667, 0.6667, 0.3627], ["C", 0.8333, 0.0, 0.3627], ["C", 0.6667, 0.1667, 0.3627], ["C", 0.8333, 0.5, 0.3627], ["C", 0.0, 0.8333, 0.3627], ["C", 0.0, 0.3333, 0.3627], ["H", 0.1667, 0.6667, 0.3395], ["H", 0.3333, 0.0, 0.3395], ["H", 0.1667, 0.1667, 0.3395], ["H", 0.3333, 0.5, 0.3395], ["H", 0.5, 0.8333, 0.3395], ["H", 0.5, 0.3333, 0.3395], ["H", 0.6667, 0.6667, 0.3395], ["H", 0.8333, 0.0, 0.3395], ["H", 0.6667, 0.1667, 0.3395], ["H", 0.8333, 0.5, 0.3395], ["H", 0.0, 0.8333, 0.3395], ["H", 0.0, 0.3333, 0.3395], ["Si", 0.0009, 0.4968, 0.0007], ["Si", 0.1671, 0.8312, 0.9999], ["Si", 0.9969, 0.9963, 0.9994], ["Si", 0.1629, 0.3328, 0.0017], ["Si", 0.3323, 0.6635, 0.9997], ["Si", 0.3369, 0.1688, 0.0], ["Si", 0.5056, 0.5007, 0.9999], ["Si", 0.6629, 0.8328, 0.9996], ["Si", 0.4982, 0.9974, 0.9998], ["Si", 0.6686, 0.333, 0.0004], ["Si", 0.8282, 0.6628, 0.9998], ["Si", 0.8378, 0.172, 1.0], ["C", 0.1671, 0.6657, 0.0134], ["C", 0.3321, 0.9993, 0.0134], ["C", 0.1664, 0.1654, 0.013], ["C", 0.3355, 0.4981, 0.0127], ["C", 0.4974, 0.8311, 0.0136], ["C", 0.502, 0.334, 0.0141], ["C", 0.6667, 0.6689, 0.014], ["C", 0.8317, 0.0, 0.0125], ["C", 0.667, 0.1649, 0.0132], ["C", 0.835, 0.5003, 0.0135], ["C", 0.9984, 0.8296, 0.0124], ["C", 0.0002, 0.3334, 0.016], ["Si", 0.1667, 0.6665, 0.0545], ["Si", 0.3331, 0.9998, 0.0544], ["Si", 0.1666, 0.1663, 0.0543], ["Si", 0.3341, 0.4996, 0.0543], ["Si", 0.4994, 0.8329, 0.0545], ["Si", 0.5002, 0.3334, 0.0547], ["Si", 0.6665, 0.6671, 0.0546], ["Si", 0.8328, 0.0001, 0.0541], ["Si", 0.6668, 0.1662, 0.0543], ["Si", 0.8338, 0.5001, 0.0545], ["Si", 0.9994, 0.8322, 0.0541], ["Si", 0.9997, 0.3331, 0.0556], ["C", 0.1667, 0.5, 0.0682], ["C", 0.3333, 0.8333, 0.0682], ["C", 0.1667, 1.0, 0.0682], ["C", 0.3333, 0.3333, 0.0682], ["C", 0.5, 0.6667, 0.0682], ["C", 0.5, 0.1667, 0.0682], ["C", 0.6667, 0.5, 0.0682], ["C", 0.8333, 0.8333, 0.0682], ["C", 0.6667, 1.0, 0.0682], ["C", 0.8333, 0.3333, 0.0682], ["C", 0.0, 0.6667, 0.0682], ["C", 0.0, 0.1667, 0.0682], ["Si", 0.1667, 0.5, 0.1094], ["Si", 0.3333, 0.8333, 0.1094], ["Si", 0.1667, 1.0, 0.1094], ["Si", 0.3333, 0.3333, 0.1094], ["Si", 0.5, 0.6667, 0.1094], ["Si", 0.5, 0.1667, 0.1094], ["Si", 0.6667, 0.5, 0.1094], ["Si", 0.8333, 0.8333, 0.1094], ["Si", 0.6667, 1.0, 0.1094], ["Si", 0.8333, 0.3333, 0.1094], ["Si", 0.0, 0.6667, 0.1094], ["Si", 0.0, 0.1667, 0.1094], ["C", 0.1667, 0.6667, 0.1231], ["C", 0.3333, 0.0, 0.1231], ["C", 0.1667, 0.1667, 0.1231], ["C", 0.3333, 0.5, 0.1231], ["C", 0.5, 0.8333, 0.1231], ["C", 0.5, 0.3333, 0.1231], ["C", 0.6667, 0.6667, 0.1231], ["C", 0.8333, 0.0, 0.1231], ["C", 0.6667, 0.1667, 0.1231], ["C", 0.8333, 0.5, 0.1231], ["C", 0.0, 0.8333, 0.1231], ["C", 0.0, 0.3333, 0.1231], ["Si", 0.1667, 0.6667, 0.164], ["Si", 0.3333, 0.0, 0.164], ["Si", 0.1667, 0.1667, 0.164], ["Si", 0.3333, 0.5, 0.164], ["Si", 0.5, 0.8333, 0.164], ["Si", 0.5, 0.3333, 0.164], ["Si", 0.6667, 0.6667, 0.164], ["Si", 0.8333, 0.0, 0.164], ["Si", 0.6667, 0.1667, 0.164], ["Si", 0.8333, 0.5, 0.164], ["Si", 0.0, 0.8333, 0.164], ["Si", 0.0, 0.3333, 0.164], ["C", 1.0, 0.5, 0.1776], ["C", 0.1667, 0.8333, 0.1776], ["C", 0.0, 0.0, 0.1776], ["C", 0.1667, 0.3333, 0.1776], ["C", 0.3333, 0.6667, 0.1776], ["C", 0.3333, 0.1667, 0.1776], ["C", 0.5, 0.5, 0.1776], ["C", 0.6667, 0.8333, 0.1776], ["C", 0.5, 1.0, 0.1776], ["C", 0.6667, 0.3333, 0.1776], ["C", 0.8333, 0.6667, 0.1776], ["C", 0.8333, 0.1667, 0.1776], ["Si", 1.0, 0.5, 0.2187], ["Si", 0.1667, 0.8333, 0.2187], ["Si", 0.0, 0.0, 0.2187], ["Si", 0.1667, 0.3333, 0.2187], ["Si", 0.3333, 0.6667, 0.2187], ["Si", 0.3333, 0.1667, 0.2187], ["Si", 0.5, 0.5, 0.2187], ["Si", 0.6667, 0.8333, 0.2187], ["Si", 0.5, 1.0, 0.2187], ["Si", 0.6667, 0.3333, 0.2187], ["Si", 0.8333, 0.6667, 0.2187], ["Si", 0.8333, 0.1667, 0.2187], ["C", 0.1667, 0.6667, 0.2324], ["C", 0.3333, 0.0, 0.2324], ["C", 0.1667, 0.1667, 0.2324], ["C", 0.3333, 0.5, 0.2324], ["C", 0.5, 0.8333, 0.2324], ["C", 0.5, 0.3333, 0.2324], ["C", 0.6667, 0.6667, 0.2324], ["C", 0.8333, 0.0, 0.2324], ["C", 0.6667, 0.1667, 0.2324], ["C", 0.8333, 0.5, 0.2324], ["C", 0.0, 0.8333, 0.2324], ["C", 0.0, 0.3333, 0.2324], ["H", 0.1667, 0.6667, 0.2556], ["H", 0.3333, 0.0, 0.2556], ["H", 0.1667, 0.1667, 0.2556], ["H", 0.3333, 0.5, 0.2556], ["H", 0.5, 0.8333, 0.2556], ["H", 0.5, 0.3333, 0.2556], ["H", 0.6667, 0.6667, 0.2556], ["H", 0.8333, 0.0, 0.2556], ["H", 0.6667, 0.1667, 0.2556], ["H", 0.8333, 0.5, 0.2556], ["H", 0.0, 0.8333, 0.2556], ["H", 0.0, 0.3333, 0.2556], ["B", 0.99, 0.9013, 0.8272], ["O", 0.6218, 0.249, 0.7766], ["O", 0.0321, 0.5082, 0.6301], ["B", 0.2311, 0.8402, 0.938], ["O", 0.1604, 0.5064, 0.6717], ["O", 0.7846, 0.2085, 0.681], ["O", 0.7617, 0.522, 0.8754], ["O", 0.6574, 0.8016, 0.6307], ["O", 0.2674, 0.9688, 0.9221], ["B", 0.4346, 0.5885, 0.7161], ["O", 0.6917, 0.9846, 0.9249], ["O", 0.6583, 0.6163, 0.7809], ["B", 0.7948, 0.5369, 0.847], ["B", 0.0941, 0.3659, 0.7912], ["B", 0.7431, 0.3709, 0.7646], ["B", 0.2468, 0.0075, 0.8947], ["O", 0.5211, 0.4842, 0.8801], ["O", 0.869, 0.6905, 0.6297], ["O", 0.4306, 0.9902, 0.8565], ["B", 0.7181, 0.5519, 0.7958], ["B", 0.3097, 0.7011, 0.7395], ["La", 0.0266, 0.448, 0.7118], ["B", 0.3725, 0.2045, 0.6594], ["O", 0.9247, 0.5464, 0.8379], ["O", 0.2625, 0.7489, 0.9236], ["O", 0.6692, 0.336, 0.9653], ["La", 0.8001, 0.8775, 0.6943], ["O", 0.4833, 0.7527, 0.9235], ["O", 0.2956, 0.6434, 0.6309], ["O", 0.7977, 0.642, 0.9643], ["O", 0.4237, 0.4656, 0.7039], ["O", 0.788, 0.352, 0.739], ["O", 0.135, 0.2902, 0.6296], ["B", 0.6066, 0.8575, 0.9386], ["O", 0.0134, 0.3396, 0.9237], ["O", 0.0109, 0.0276, 0.6297], ["O", 0.5262, 0.5352, 0.6303], ["La", 0.5449, 0.1713, 0.9336], ["O", 0.1213, 0.5616, 0.8665], ["B", 0.6674, 0.5553, 0.9507], ["O", 0.6734, 0.5253, 0.9215], ["O", 0.5343, 0.5065, 0.964], ["O", 0.1309, 0.8228, 0.6305], ["O", 0.169, 0.8259, 0.964], ["O", 0.8692, 0.2094, 0.9648], ["O", 0.6456, 0.3027, 0.6301], ["O", 0.4347, 0.8285, 0.7435], ["B", 0.6042, 0.1705, 0.8013], ["O", 0.7058, 0.5396, 0.8254], ["B", 0.0105, 0.9044, 0.8762], ["B", 0.5747, 0.0423, 0.8676], ["B", 0.9688, 0.7392, 0.7], ["O", 0.1394, 0.9034, 0.8774], ["O", 0.1154, 0.3433, 0.7608], ["O", 0.7167, 0.2039, 0.8199], ["O", 0.2691, 0.5351, 0.9158], ["O", 0.3087, 0.5864, 0.7244], ["B", 0.3045, 0.3332, 0.6994], ["O", 0.3252, 0.6482, 0.9649], ["O", 0.1763, 0.6707, 0.7483], ["O", 0.6399, 0.1617, 0.8842], ["La", 0.371, 0.7221, 0.8742], ["B", 0.1634, 0.5525, 0.645], ["O", 0.1918, 0.5154, 0.8004], ["O", 0.5139, 0.039, 0.6313], ["B", 0.1468, 0.408, 0.9096], ["O", 0.0043, 0.0569, 0.7805], ["O", 0.3161, 0.151, 0.8897], ["B", 0.6468, 0.5129, 0.8926], ["La", 0.1581, 0.1533, 0.9366], ["B", 0.6129, 0.666, 0.6449], ["B", 0.5552, 0.1728, 0.6428], ["O", 0.346, 0.1785, 0.9643], ["O", 0.6455, 0.8225, 0.9643], ["O", 0.9431, 0.3351, 0.7949], ["O", 0.6743, 0.9673, 0.7255], ["O", 0.9807, 0.6211, 0.7016], ["O", 0.1336, 0.3289, 0.966], ["La", 0.0942, 0.6769, 0.7922], ["B", 0.5774, 0.836, 0.7404], ["O", 0.9962, 0.9935, 0.9642], ["O", 0.2989, 0.2417, 0.6782], ["O", 0.9836, 0.8422, 0.7997], ["O", 0.6233, 0.9479, 0.8633], ["O", 0.3332, 0.18, 0.6309], ["La", 0.5896, 0.1265, 0.7185], ["B", 0.5777, 0.6844, 0.7791], ["O", 0.1624, 0.9704, 0.7637], ["O", 0.4312, 0.6048, 0.7852], ["O", 0.1558, 0.316, 0.8894], ["O", 0.9939, 0.8116, 0.6723], ["B", 0.8646, 0.293, 0.8201], ["O", 0.6352, 0.8193, 0.7682], ["B", 0.0642, 0.1311, 0.8059], ["O", 0.4917, 0.9928, 0.9645], ["B", 0.0442, 0.1585, 0.6419], ["O", 0.9288, 0.8246, 0.851], ["O", 0.6558, 0.6716, 0.6717], ["O", 0.2628, 0.2266, 0.76], ["B", 0.3965, 0.9535, 0.8274], ["O", 0.3749, 0.5652, 0.8359], ["O", 0.9306, 0.3332, 0.8472], ["B", 0.1884, 0.2856, 0.747], ["B", 0.9995, 0.342, 0.9561], ["La", 0.3226, 0.3295, 0.8575], ["O", 0.1216, 0.273, 0.8108], ["O", 0.2919, 0.8193, 0.8206], ["B", 0.2732, 0.105, 0.7509], ["O", 0.3739, 0.1096, 0.7342], ["O", 0.0083, 0.4724, 0.9658], ["O", 0.7979, 0.5018, 0.78], ["O", 0.9654, 0.1516, 0.6668], ["B", 0.9999, 0.4846, 0.853], ["B", 0.854, 0.1835, 0.6598], ["B", 0.333, 0.6671, 0.9355], ["O", 0.9263, 0.802, 0.7205], ["B", 0.3377, 0.5647, 0.8081], ["O", 0.5618, 0.7095, 0.722], ["B", 0.9987, 0.7723, 0.6443], ["B", 0.0466, 0.9544, 0.7784], ["O", 0.4833, 0.1788, 0.6684], ["La", 0.8439, 0.1154, 0.8918], ["O", 0.824, 0.1735, 0.6304], ["O", 0.1821, 0.2853, 0.7169], ["O", 0.9742, 0.9816, 0.893], ["O", 0.4683, 0.0589, 0.8064], ["O", 0.0728, 0.0525, 0.8292]]}, "definitions": "The barrier for holes is the channel's valence edge less the insulator's, and that for electrons is the insulator's conduction edge less the channel's. By our own rule, the glass's valence edge passes over one filled level for every 20 anions, which in oxides usually puts it 0.2 to 0.7 eV under the highest, and with nitrogen can put it further. Its conduction edge passes over up to as many empty levels that are spread over fewer than ten atoms.", "run_times": ["r²SCAN and HSE06 on the channel's crystal (8 atoms): 8 s on 16 vCPUs (Intel Xeon).", "melt, quench and vibrations of the glass with PET-MAD, 6 runs (125 atoms): 1,100 to 3,054 s each on 4 vCPUs (AMD EPYC, Intel Xeon).", "r²SCAN relaxation of the glass in the DFT code, 6 runs (125 atoms): 341 to 1,145 s each on 16 vCPUs (AMD EPYC, Intel Xeon).", "levels of the glass in the DFT code, once with HSE06 and twice with dielectric-dependent PBE0, 6 runs (125 atoms): 296 to 749 s each on 16 vCPUs (AMD EPYC, Intel Xeon).", "melt and quench of the insulator on the channel with PET-MAD, 10 runs (295 atoms): 1,241 to 2,439 s each on 16 vCPUs (AMD EPYC).", "r²SCAN relaxation of the stack in the DFT code, 10 runs (391 atoms): 272 to 603 s each on 16 vCPUs (AMD EPYC, Intel Xeon)."]}